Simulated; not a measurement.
{"formula": "La2YRhO6", "space_group": "P2_1/c", "property": "point defect", "of": {"defect": "Mn on Rh's site"}, "method": {"name": "r²SCAN supercell at one k-point, searched from several starting structures in PBEsol, corrected for its size, and set against HSE06's band edges", "program": "VASP 6.6.1, with our DFT code for the band edges and the permittivity, and pydefect 0.10.1 for the correction", "known_error": "Twenty-nine levels of Ti to Cu, nearly all in tetrahedral semiconductors, were 0.2 eV from measured ones on average, but both in gaps of over 3.5 eV were 0.8 too high; formation energies were 0.5 eV off for Schottky and Frenkel pairs, nearly all in halides, and a like calculation of neutral oxygen vacancies was 0.8 eV off."}, "notes": ["Charges from +4 to −2 were calculated, in a supercell of 80 atoms whose images lie 11.4 Å apart. There, at one mean-value k-point, away from Γ, VASP relaxed 38 defect structures with PBEsol, and then, with r²SCAN, the best at each charge that the defect held. A relaxation stops, often at its first step in the second functional, once it is predicted to gain under 4 meV more in the first or 8 meV in the second, and that gain is counted. One that runs out of steps may have up to 50 meV left. The size correction (after Kumagai and Oba) uses a static permittivity of 21 to 23 by axis.", "Only the nearest neighbours are listed, so longer bonds may be left out.", "The remaining notes are on the crystal's structure and ground state.", "In our tests on compounds of Rh, Ir, Pd, Pt or Au with oxygen or a halogen, the gap in r²SCAN was typically 30 to 50% narrower than HSE06's, which may itself be too wide."], "caution": "Some of these results are doubtful; see the notes after them.", "structure": {"cell": {"a": 5.712, "b": 5.904, "c": 9.88, "beta": 124.25}, "sites": [["La", "4e", 0.2673, 0.0536, 0.7509], ["Y", "2a", 0, 0, 0], ["Rh", "2d", 0.5, 0, 0.5], ["O", "4e", 0.1536, 0.0382, 0.2612], ["O", "4e", 0.2649, 0.6949, 0.0554], ["O", "4e", 0.3678, 0.2098, 0.0563]], "relaxed_in": "r²SCAN", "starting_structure": "a calculated one from the Alexandria database"}, "values": {"stable_charges": null, "transition_levels": null, "formation_energy_with_fermi_level_at_valence_band_top_eV": null, "formation_energy_with_fermi_level_in_mid_gap_eV": null}, "ground_state": {"method": "r²SCAN", "program": "our DFT code", "energy_above_hull_meV_per_atom": 32, "magnetic_order": "none"}, "notes_on_the_results": {"notes": ["The band edges are HSE06's, by our DFT code, 3.6 eV apart. Aligned by the mean electrostatic potential, HSE06's valence-band top lies 0.99 eV below r²SCAN's, and its conduction-band bottom 0.57 eV above r²SCAN's, whose gap is 2.07 eV with the supercell's settings. Unless it is said below, a deep level stays put while those edges move, so its depth changes by that edge's shift.", "The defect's levels aren't settled, since at a charge of +3 and −1 a run didn't finish or didn't settle.", "The study goes on without counting those runs of the defect, so none of the numbers below is settled. That leaves no calculated state at a charge of +3 and −1, though one there may be stable. It may lie far lower, so any formation energy below may be far too high, and any charge beyond those that were calculated is a guess. As the Fermi level rises through the gap, the defect's charge goes from +1 to 0, then −2. (+1/0) lies 1.57 eV above the valence-band top and 2.05 eV below the conduction-band bottom. (0/−2) isn't settled: at a charge of −1, a state that holds its hole may be missing. Whatever that state's energy, the charges 0 and −2 cross 2.92 eV above the valence-band top and 0.71 eV below the conduction-band bottom. The charge of 0 may not be stable at all, since the state at a charge of −1 may lie lower. At a charge of −2 the electron has a wide orbital made of the band's own states, so that electron's energy is counted from the conduction-band bottom, and moves with it from r²SCAN to HSE06.", "At a charge of +1, with three unpaired electrons and 97% of the atoms' spin on one Mn, it has 6 O at 1.95 Å, where Rh had 6 O at 2.07 Å. At a charge of 0, with four unpaired electrons and 95% of the atoms' spin on one Mn, it has 6 O at 1.94 to 2.17 Å, where Rh had 6 O at 2.07 Å. At a charge of −2, with four unpaired electrons and 78% of the atoms' spin on one Mn, it has 6 O at 2.13 to 2.18 Å, where Rh had 6 O at 2.07 Å.", "Formation energy, not settled: 0.37 eV with the Fermi level in mid-gap (−1.20 eV at the valence-band top and −1.04 eV at the conduction-band bottom), under the conditions of growth that favour the defect most, with chemical potentials, counted from the elements at 0 K, of −3.18 eV for Mn and 0.00 eV for Rh, in equilibrium with elemental Rh, solid La₂O₃ from the Materials Project, solid LaRhO₃ from the Materials Project and solid La₂MnO₅ (structure by analogy). Where the energy is below zero, the defect would form until it had moved the Fermi level. These energies put the crystal 32 meV per atom above its competing phases of other formulas, so it is taken as level with them, which narrows the chemical potentials' range or fixes them.", "At a charge of +1 the defect can capture an electron from the conduction-band bottom, which frees 2.05 eV. Its luminescence isn't settled, since its levels aren't, so these numbers are only for information. The atoms then move, by 2.4 amu^½ Å in mass-weighted distance, and give 1.10 eV to phonons, so the emission peaks at 0.95 eV. Of that relaxation, 0.25 eV is the correction for the cell's size, mostly for the ions' polarisation beyond it. The motion and its forces are only those within the cell. By the forces that set off that motion, the phonons' mean energy is 62 meV, and so the Huang–Rhys factor is 18. That makes the band 0.62 eV wide at half its height in the cold, and 0.68 eV at 300 K. The two states' parabolas cross 0.21 eV up, which is the classical barrier to capture without light. Any error in HSE06's gap passes into these energies.", "At a charge of +4, +3, −1 and −2 at least one starting structure didn't settle, or rearranged the whole cell, and is left out. Where Mn has a partly filled d or f shell, its levels are less sure, since r²SCAN misplaces such a shell. This method has missed carriers that trap themselves on low-spin Co in its oxides, so it may miss one on Rh here, and a level near a band edge may in truth be deeper."]}, "run_times": {"this_property": ["Our DFT code, r²SCAN single point (20 atoms, 36 k-points): 19 s on 4 vCPUs (Intel Xeon).", "Our DFT code, HSE06 single point with band energies (20 atoms, 36 k-points, bands at 6 k-points): 3.5 min on 16 vCPUs (Intel Xeon).", "Our DFT code, r²SCAN single point with band energies (20 atoms, 80 k-points, bands at 4 k-points): 24 s on 4 vCPUs (Intel Xeon).", "Our DFT code, r²SCAN DFPT Γ-point phonons, permittivity and Born charges with their ground state (20 atoms, 60 k-points, further k-points of its own for the field's response): 96 s on 16 vCPUs (Intel Xeon).", "pydefect, finite-size charge corrections, 34 runs: 1 to 3 s each on 4 vCPUs, summing to 72 s.", "Its runs, timed or not, include those on the perfect crystal, and any on an element, but not those behind its hull of competing phases."]}}